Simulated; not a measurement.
{"formula": "Pd7ZnBi2As2", "space_group": "C2/m", "property": "Bader charges", "method": {"name": "r²SCAN, with Bader's analysis of the density", "program": "our DFT code", "known_error": "In our tests on over 100 crystals, our DFT code's and VASP's mean charges of an element differed by 0.01 e in the median, and by about 0.3 e at most, in perchlorates, where our DFT code's match a calculation with all the electrons."}, "notes": ["Sites are numbered by element in the order of the structure's list, and are given only where an element's atoms differ by 0.05 e or more.", "A Bader charge is not an oxidation state: in a salt it's usually smaller, and in an alloy it also counts how the atoms share the space.", "Our own script averages the atoms' charges, and gives any maximum of the density on a bond between two like atoms of a non-metal or metalloid to those atoms.", "Electrons between the atoms, as in an electride, count as an atom's unless the density has a maximum there.", "The values leave out spin–orbit coupling."], "structure": {"cell": {"a": 5.665, "b": 5.671, "c": 14.1, "beta": 96.75}, "sites": [["Pd", "2a", 0, 0, 0], ["Pd", "4i", 0.1286, 0, 0.4126], ["Pd", "8j", 0.21, 0.2501, 0.8659], ["Zn", "2b", 0, 0.5, 0], ["Bi", "4i", 0.3715, 0, 0.5992], ["As", "4i", 0.0698, 0, 0.2357]], "relaxed_in": "r²SCAN", "starting_structure": "a calculated one from the Alexandria database"}, "values": {"mean_charges_e": {"Pd": -0.24, "Zn": 0.54, "Bi": 0.49, "As": 0.09}, "charges_of_unlike_sites_e": {"Pd1": -0.25, "Pd2": -0.4, "Pd3": -0.16}, "mean_basin_volumes_Å3": {"Pd": 17.8, "Zn": 11.7, "Bi": 25.4, "As": 19.1}}, "ground_state": {"method": "r²SCAN", "program": "our DFT code", "energy_above_hull_meV_per_atom": 86, "magnetic_order": "none"}, "run_times": {"this_property": ["Our DFT code, r²SCAN single point with Bader charges (12 atoms, 432 k-points): 31 s on 16 vCPUs (Intel Xeon)."]}}